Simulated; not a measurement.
{"formula": "SrGaAlS4", "space_group": "P4/nbm", "property": "elastic stiffness", "method": {"name": "r²SCAN, from the stresses under strains of about 1% with the atoms relaxed, at 0 K", "program": "dft", "known_error": "In our tests of r²SCAN on semiconductors and insulators without moments, the bulk modulus was typically 6% from the measured one (167 crystals), and the shear modulus 4%, mostly too high (57)."}, "notes": ["The constants are the independent ones, in Voigt's notation, with x along a and y in the plane of a and b.", "The first three moduli are a polycrystal's, as Hill's means of Reuss's and Voigt's bounds, and they give the sound speeds and the Debye temperature. The hydrostatic bulk modulus is a single crystal's, in the limit of zero pressure. The minimum conductivity is Cahill's estimate of what vibrations alone would carry in the same solid fully disordered, at high temperature, and isn't the crystal's.", "An elastically stable crystal can still have unstable vibrations.", "The remaining notes are on the crystal's structure and ground state.", "The gap in r²SCAN is typically 20 to 30% too narrow, by our tests."], "structure": {"origin_choice": 2, "cell": {"a": 7.487, "c": 5.948}, "sites": [["Sr", "2a", 0.25, 0.25, 0], ["Ga", "2d", 0.75, 0.25, 0.5], ["Al", "2c", 0.75, 0.25, 0], ["S", "8m", 0.0873, 0.9127, 0.2445]], "relaxed_in": "r²SCAN", "starting_structure": "a calculated one, made by putting other elements into a structure from the Materials Project or the Crystallography Open Database and relaxing it with the learned potential PET-OMat"}, "values": {"bulk_modulus_GPa": 38.8, "shear_modulus_GPa": 24.5, "young_modulus_GPa": 60.7, "poisson_ratio": 0.24, "elastically_stable": true, "elastic_constants_GPa": {"C11": 62.1, "C12": 21.8, "C13": 18.2, "C33": 120, "C44": 22.7, "C66": 20.1}, "density_g_per_cm3": 3.11, "hydrostatic_bulk_modulus_GPa": 37.4, "bulk_modulus_bounds_GPa": [37.4, 40.1], "shear_modulus_bounds_GPa": [23.5, 25.5], "universal_anisotropy_index": 0.51, "bulk_over_shear_modulus": 1.58, "young_moduli_along_x_y_z_GPa": [53.2, 53.2, 112], "linear_compressibilities_along_x_y_z_per_TPa": [10.8, 10.8, 5.04], "longitudinal_sound_speed_km_per_s": 4.79, "transverse_sound_speed_km_per_s": 2.8, "mean_sound_speed_km_per_s": 3.11, "debye_temperature_K": 322, "minimum_lattice_thermal_conductivity_W_per_m_K": 0.7}, "ground_state": {"method": "r²SCAN", "program": "dft", "energy_above_hull_meV_per_atom": 21, "magnetic_order": "none"}, "run_times": {"this_property": ["r²SCAN relaxation in a fixed cell for the elastic constants, 4 runs (14 atoms, 54 k-points): from 11 s (4 steps) to 19 s (6 steps) on 16 vCPUs (AMD EPYC), summing to 55 s.", "r²SCAN relaxation in a fixed cell for the elastic constants (14 atoms, 54 k-points, 2 steps): 13 s on 4 vCPUs (AMD EPYC).", "Together these used 16 vCPU-minutes."]}}